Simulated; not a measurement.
{"property": "core-level binding energies and their shifts (XPS)", "surface": "bare Rh(111)", "species": "Hacac (acetylacetone (enol)), adsorbed whole. 3 of its C are each bonded to 1 Rh of the surface; 2 of its O are each bonded to 1 Rh of the surface.", "structure_from": "r²SCAN+rVV10 in our DFT code relaxed it, after a search with a learned potential. It's the lowest structure found in which the adsorbate stays whole, and its reactions, which may lead lower, weren't searched for. In that functional it lies at -2.02 eV from the clean slab and the free adsorbate.", "series": ["Core levels after adsorption of the β-diketones on bare Rh(111), changing the end groups", "Core levels after adsorption of Hacac on the close-packed faces of bare metals, changing the metal"], "slab": "The slab was cut from the bulk crystal, with 4 atomic layers. The lowest 2 are held at the bulk's places. Here its cell has 64 Rh, 5 C, 2 O and 8 H in all, on 0.99 nm², which makes 1.01 of the added species per nm².", "definition": "A binding energy is the energy that takes one electron out of that atom's core shell, with the other electrons relaxed and the nuclei held, as in the main line of an X-ray photoelectron spectrum (XPS). It counts from the Fermi level. For a shift from a gas, the clean face's work function is added. A shift is this line less the other, so that a positive one is a higher binding energy. Its initial-state part is the change in the depth of the shell's Kohn–Sham level without a hole, and its final-state part is the rest, which is negative where the hole is better screened. Satellites, multiplets and vibrations are left out.", "method": "Plane-wave PAW DFT in VASP 6.6.1, in r²SCAN, RPBE and PBEsol, all on that one structure, with a cutoff of 450 eV, real-space projectors, Gaussian smearing of 0.15 eV, a Γ-centred 3×3 mesh, and the Coulomb kernel cut off across the vacuum. The PAW files are Rh, C, O and H. Each energy is the difference of two self-consistent total energies, with and without the hole (ΔSCF). The hole is spherical and has no spin, and the rest of the core is frozen. The runs have no spin. The electron goes to the Fermi level. Our own classical correction, for a charge and its mirror image with the calculated dipole, takes out the repulsion of the hole's periodic images. Charges are Bader's, from critic2, and count the hole's own. They're only a rough guide to a shift, since a hole makes its atom's basin swell, and the border between two atoms of one element moves easily. So a species' gain of Bader electrons overstates what the hole draws from the slab, most of all where its atom is bonded to the surface. A bond here is a distance within about 0.4 Å of the sum of two covalent radii.", "scale": "The calculation gives only differences, so each functional is made to match one measured line of each element, which no shift depends on: O 1s at 539.9 eV in H2O gas (as given by Ozaki et al., 2016); C 1s at 290.84 eV in CH4 gas (as given by Wang and Chong, 2025); Rh 3d5/2 at 307.2 eV from the Fermi level in rhodium (as given by the X-Ray Data Booklet).", "known_errors": "Our lab check was on faces of metals, clean and with atoms or small molecules. r²SCAN missed 19 measured shifts of the substrate's own top atoms by 0.07 eV on average, or 20% of their mean size (RPBE by 0.06 eV and PBEsol by 0.06 eV), and by 0.1 at most, and had the right sign in 15 of the 15 of 0.2 eV or more. It missed 34 binding energies by 0.20 eV on average, or 0.05% (RPBE by 0.26 eV and PBEsol by 0.27 eV), and by 0.7 at most. In a change of those from one species or surface to another it missed by 0.29 eV, or 23% of the changes' mean size. That met our own marks. It had no case like this one, with such a species on this sort of substrate, so these values' errors may be larger. On the molecules by which we chose the PAW files, r²SCAN's shifts differed on average from those of all-electron PySCF, whose whole core relaxes, by 0.03 eV for O (2%; 8 molecules; 0.05 eV in the final-state part alone) and 0.05 eV for C (1%; 10 molecules; 0.03 eV in the final-state part alone). No all-electron calculation has tested the frozen core of Rh. In tests on Al, Cu or Ru, a line moved by 0.02 eV on average and 0.07 at most with the holes twice as far apart, at the same coverage (6 holes, in PBEsol); by 0.01 eV on average and 0.02 at most with a finer k-mesh (6 holes, in PBEsol); by 0.04 eV on average and 0.14 at most with a cutoff of 600 eV and exact projectors (6 holes, in r²SCAN). At the top of a tall species the holes' distance moved one by 0.11 eV. No thicker slab of a metal was tested. No shift of a surface species from a free molecule was checked against measurements, and such a one also has the error of the face's vacuum level. The lines are for this coverage, and include the field of the species in the other cells. In three PBEsol tests outside metals, a quarter of the coverage moved a line by 0.14 to 0.37 eV, or 14 to 27% of the species' change to the vacuum level. A line also depends on its structure: bonds 0.02 Å shorter moved one molecule's Hf 4f by 0.22 eV.", "substrate": {"about": "Its own lines are of a hole in a supercell of 64 atoms of the bulk crystal, at the slab's calculated lattice. The scales' crystals have lattices of their own, so even a pure metal's line can differ a little from the one that sets its scale.", "binding_energy_eV": {"Rh 3d5/2": {"r²SCAN": 307.22, "RPBE": 307.22, "PBEsol": 307.22}}, "clean_face's_work_function_eV": {"r²SCAN": 5.14, "RPBE": 4.97, "PBEsol": 5.29}, "work_function_with_the_species_in_r²SCAN_eV": 4.34}, "lines": [{"line": "O 1s", "atom": "O1", "which_is": "O in Hacac, bonded to C, and to Rh of the surface", "atoms_like_it_with_itself": 1, "bond_lengths_ang": {"C": [1.36], "surface Rh": [2.05]}, "hydrogen_bonds": ["accepted from O, 1.62 Å from the H"], "height_over_the_clean_face's_outermost_heavy_atom_ang": 2.0, "binding_energy_eV": {"r²SCAN": 530.34, "RPBE": 530.39, "PBEsol": 530.55}, "shifts": [{"from": "free Hacac's O bonded to C", "eV": {"RPBE": -1.77, "PBEsol": -1.49}, "initial-state_part_in_r²SCAN_eV": 1.44, "final-state_part_in_r²SCAN_eV": -3.18}], "in_r²SCAN": {"bader_charge_without_and_with_the_hole_e": [-1.08, -0.72], "species'_gain_of_bader_electrons_with_the_hole": 0.73, "correction_for_the_hole's_images_already_included_eV": -0.01}}, {"line": "C 1s", "atom": "C2", "which_is": "C in Hacac, bonded to O and 2 C, and to Rh of the surface", "atoms_like_it_with_itself": 1, "bond_lengths_ang": {"O": [1.36], "C": [1.47, 1.51], "surface Rh": [2.16]}, "height_over_the_clean_face's_outermost_heavy_atom_ang": 2.1, "binding_energy_eV": {"r²SCAN": 285.15, "RPBE": 285.17, "PBEsol": 285.31}, "shifts": [{"from": "free Hacac's C bonded to O and 2 C (the one at 292.87 eV in r²SCAN, 1.25, 1.43 and 1.50 Å from its heavy neighbours)", "eV": {"r²SCAN": -2.58, "RPBE": -2.48, "PBEsol": -2.24}, "initial-state_part_in_r²SCAN_eV": 0.77, "final-state_part_in_r²SCAN_eV": -3.35}], "in_r²SCAN": {"bader_charge_without_and_with_the_hole_e": [0.56, -0.49], "species'_gain_of_bader_electrons_with_the_hole": 0.92, "correction_for_the_hole's_images_already_included_eV": -0.01}}, {"line": "C 1s", "atom": "C3", "which_is": "C in Hacac, bonded to O and 2 C, and to Rh of the surface", "atoms_like_it_with_itself": 1, "bond_lengths_ang": {"O": [1.4], "C": [1.44, 1.5], "surface Rh": [2.12]}, "height_over_the_clean_face's_outermost_heavy_atom_ang": 2.2, "binding_energy_eV": {"r²SCAN": 285.71, "RPBE": 285.69, "PBEsol": 285.81}, "shifts": [{"from": "free Hacac's C bonded to O and 2 C (the one at 292.87 eV in r²SCAN, 1.31, 1.38 and 1.49 Å from its heavy neighbours)", "eV": {"r²SCAN": -2.02, "RPBE": -1.99, "PBEsol": -1.77}, "initial-state_part_in_r²SCAN_eV": 1.04, "final-state_part_in_r²SCAN_eV": -3.06}], "in_r²SCAN": {"bader_charge_without_and_with_the_hole_e": [0.44, -0.59], "species'_gain_of_bader_electrons_with_the_hole": 0.88, "correction_for_the_hole's_images_already_included_eV": -0.01}}, {"line": "O 1s", "atom": "O4", "which_is": "O in Hacac, bonded to H and C, and to Rh of the surface", "atoms_like_it_with_itself": 1, "bond_lengths_ang": {"H": [1.01], "C": [1.4], "surface Rh": [2.33]}, "hydrogen_bonds": ["donated to O, 1.62 Å from the H"], "height_over_the_clean_face's_outermost_heavy_atom_ang": 2.3, "binding_energy_eV": {"r²SCAN": 532.2, "RPBE": 532.18, "PBEsol": 532.23}, "shifts": [{"from": "free Hacac's O bonded to H and C", "eV": {"r²SCAN": -1.36, "RPBE": -1.42, "PBEsol": -1.2}, "initial-state_part_in_r²SCAN_eV": 1.51, "final-state_part_in_r²SCAN_eV": -2.87}], "in_r²SCAN": {"bader_charge_without_and_with_the_hole_e": [-1.18, -0.78], "species'_gain_of_bader_electrons_with_the_hole": 0.66, "correction_for_the_hole's_images_already_included_eV": -0.01}}, {"line": "C 1s", "atom": "C5", "which_is": "C in Hacac, bonded to H and 2 C, and to Rh of the surface", "atoms_like_it_with_itself": 1, "bond_lengths_ang": {"H": [1.09], "C": [1.44, 1.47], "surface Rh": [2.17]}, "height_over_the_clean_face's_outermost_heavy_atom_ang": 2.1, "binding_energy_eV": {"r²SCAN": 284.18, "RPBE": 284.21, "PBEsol": 284.29}, "shifts": [{"from": "free Hacac's C bonded to H and 2 C", "eV": {"r²SCAN": -0.83, "RPBE": -0.88, "PBEsol": -0.66}, "initial-state_part_in_r²SCAN_eV": 2.11, "final-state_part_in_r²SCAN_eV": -2.94}], "in_r²SCAN": {"bader_charge_without_and_with_the_hole_e": [-0.1, -1.15], "species'_gain_of_bader_electrons_with_the_hole": 0.83, "correction_for_the_hole's_images_already_included_eV": -0.01}}, {"line": "C 1s", "atom": "C6", "which_is": "C in Hacac, bonded to 3 H and C", "atoms_like_it_with_itself": 1, "bond_lengths_ang": {"H": [1.09, 1.09, 1.1], "C": [1.51]}, "height_over_the_clean_face's_outermost_heavy_atom_ang": 3.0, "binding_energy_eV": {"r²SCAN": 284.27, "RPBE": 284.3, "PBEsol": 284.21}, "shifts": [{"from": "free Hacac's C bonded to 3 H and C (the one at 290.88 eV in r²SCAN, 1.50 Å from its heavy neighbour)", "eV": {"r²SCAN": -1.47, "RPBE": -1.52, "PBEsol": -1.38}, "initial-state_part_in_r²SCAN_eV": 0.8, "final-state_part_in_r²SCAN_eV": -2.27}], "in_r²SCAN": {"bader_charge_without_and_with_the_hole_e": [-0.01, -1.12], "species'_gain_of_bader_electrons_with_the_hole": 0.6, "correction_for_the_hole's_images_already_included_eV": -0.07}}, {"line": "C 1s", "atom": "C7", "which_is": "C in Hacac, bonded to 3 H and C", "atoms_like_it_with_itself": 1, "bond_lengths_ang": {"H": [1.09, 1.1, 1.1], "C": [1.5]}, "height_over_the_clean_face's_outermost_heavy_atom_ang": 2.8, "binding_energy_eV": {"r²SCAN": 284.51, "RPBE": 284.51, "PBEsol": 284.4}, "shifts": [{"from": "free Hacac's C bonded to 3 H and C (the one at 291.21 eV in r²SCAN, 1.49 Å from its heavy neighbour)", "eV": {"r²SCAN": -1.56, "RPBE": -1.65, "PBEsol": -1.51}, "initial-state_part_in_r²SCAN_eV": 0.88, "final-state_part_in_r²SCAN_eV": -2.44}], "in_r²SCAN": {"bader_charge_without_and_with_the_hole_e": [0.0, -1.14], "species'_gain_of_bader_electrons_with_the_hole": 0.56, "correction_for_the_hole's_images_already_included_eV": -0.05}}, {"line": "Rh 3d5/2", "atom": "Rh8", "which_is": "surface Rh bonded to 9 Rh, and to 2 C of the species", "atoms_like_it_with_itself": 1, "bond_lengths_ang": {"Rh": "2.64 to 2.83", "species C": [2.12, 2.17]}, "height_over_the_clean_face's_outermost_heavy_atom_ang": 0.2, "binding_energy_eV": {"r²SCAN": 307.21, "RPBE": 307.19, "PBEsol": 307.16}, "shifts": [{"from": "the substrate's own line", "eV": {"r²SCAN": -0.01, "RPBE": -0.03, "PBEsol": -0.06}, "initial-state_part_in_r²SCAN_eV": -0.31, "final-state_part_in_r²SCAN_eV": 0.3}], "in_r²SCAN": {"bader_charge_without_and_with_the_hole_e": [0.05, -0.07], "correction_for_the_hole's_images_already_included_eV": 0.0}}, {"line": "Rh 3d5/2", "atom": "Rh9", "which_is": "surface Rh bonded to 9 Rh, and to O of the species", "atoms_like_it_with_itself": 2, "bond_lengths_ang": {"Rh": "2.65 to 2.75", "species O": [2.33]}, "height_over_the_clean_face's_outermost_heavy_atom_ang": 0.1, "binding_energy_eV": {"r²SCAN": 306.87, "RPBE": 306.85, "PBEsol": 306.86}, "shifts": [{"from": "the substrate's own line", "eV": {"r²SCAN": -0.35, "RPBE": -0.37, "PBEsol": -0.36}, "initial-state_part_in_r²SCAN_eV": -0.39, "final-state_part_in_r²SCAN_eV": 0.04}], "in_r²SCAN": {"bader_charge_without_and_with_the_hole_e": [0.09, -0.03], "range_of_the_like_atoms'_initial-state_shifts_from_this_one_eV": [0.0, 0.21], "correction_for_the_hole's_images_already_included_eV": 0.0}}, {"line": "Rh 3d5/2", "atom": "Rh10", "which_is": "surface Rh bonded to 9 Rh, and to C of the species", "atoms_like_it_with_itself": 1, "bond_lengths_ang": {"Rh": "2.66 to 2.79", "species C": [2.16]}, "height_over_the_clean_face's_outermost_heavy_atom_ang": 0.2, "binding_energy_eV": {"r²SCAN": 306.85, "RPBE": 306.84, "PBEsol": 306.83}, "shifts": [{"from": "the substrate's own line", "eV": {"r²SCAN": -0.37, "RPBE": -0.38, "PBEsol": -0.38}, "initial-state_part_in_r²SCAN_eV": -0.58, "final-state_part_in_r²SCAN_eV": 0.21}], "in_r²SCAN": {"bader_charge_without_and_with_the_hole_e": [0.03, -0.09], "correction_for_the_hole's_images_already_included_eV": 0.0}}], "agreement_of_the_functionals": {"shifts_whose_sign_they_agree_on": 9, "shifts_whose_sign_they_disagree_on": 0, "other_shifts_within_0.1_eV_of_zero_in_one_or_more": 1, "their_mean_span": "0.17 eV, or 14% of the shifts' mean size"}, "clean_face's_top_atoms'_binding_energies_in_r²SCAN_eV": ["Rh bonded to 9 Rh, 0.0 Å deep: 306.79", "Rh bonded to 12 Rh, 2.2 Å deep: 307.41"], "structure": {"about": "In Å, with z along the outward normal. The atoms with lines are numbered, and the rest of the species and the slab's nearest atoms follow.", "cell_ang": [[10.714, 0.0, 0.0], [-5.357, 9.279, 0.0], [0.0, 0.0, 21.0]], "atoms": ["O1 0.00 0.00 0.00", "C2 -0.25 -1.34 0.10", "C3 2.30 -1.66 0.18", "O4 2.52 -0.28 0.25", "C5 0.96 -2.17 0.14", "C6 -1.38 -1.68 1.05", "C7 3.41 -2.41 0.84", "Rh8 1.83 -2.11 -1.84", "Rh9 3.12 0.26 -1.93", "Rh10 -0.89 -2.02 -1.85", "H -1.61 -2.75 1.03", "H -2.28 -1.12 0.78", "H -1.08 -1.40 2.06", "H 0.83 -3.19 0.51", "H 3.43 -2.16 1.91", "H 3.28 -3.49 0.72", "H 4.38 -2.12 0.42", "H 1.59 0.12 0.26", "Rh 0.38 0.32 -1.99", "Rh 4.51 -2.07 -2.01", "Rh 3.13 -4.40 -2.02", "Rh 4.42 1.01 -4.12", "Rh 1.77 1.01 -4.12", "Rh 5.80 0.27 -2.00", "Rh 4.46 2.59 -2.00", "Rh -3.56 -2.06 -2.01", "Rh 0.44 -4.40 -2.01", "Rh -2.23 -4.36 -2.00", "Rh -2.28 0.29 -2.02", "Rh 3.10 -1.30 -4.14", "Rh 1.79 2.62 -2.01", "Rh 0.44 -1.30 -4.14", "Rh 1.78 -3.60 -4.15", "Rh -2.21 -1.30 -4.15", "Rh -0.89 -3.60 -4.15", "Rh 4.44 -6.67 -2.02"]}, "run_times": ["the ground state of a slab in VASP, in PBEsol and then RPBE and then r²SCAN (79 atoms): 1,174 s on 16 vCPUs (AMD EPYC).", "a core hole of a slab in VASP, in PBEsol and then RPBE and then r²SCAN, 10 runs (79 atoms): 1,514 to 3,812 s each on 16 vCPUs (AMD EPYC, Intel Xeon)."]}